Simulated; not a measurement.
{"material": "amorphous SiO₂/largely crystalline HfO₂ with an oxide layer of 75% Lu and 25% Nb", "family": "dipole layers between amorphous silica and largely crystalline hafnia", "design": {"dopant": "Lu", "codopant": "Nb", "share": 25}, "added_cations_1e14_per_cm2": {"Lu": 5.44, "Nb": 1.81}, "method": "Learned potentials made this structure. NEP89 quenched the two films, and PET-MAD relaxed them, and then, with every mass set to 25 u, melted the middle of the stack at 5000 K, held it at 3200 K for 4.5 ps, cooled it to 1400 K in 9 ps and then to 100 K, and relaxed it. r²SCAN at 500 eV (PAW, Γ point, dipole correction) then relaxed it for up to 12 steps, towards 0.12 eV/Å. Atoms tagged 0 stayed where the potentials put them, and those tagged 2 moved as one body. The undoped stacks' and crystalline oxides' values were calculated beforehand in the DFT code, with the same PAW files. A threshold shift is the vacuum step of a blank, which is the same stack with a layer of HfO₂, less this stack's.", "check_against_measurements": "This method missed its check: for six elements, differences between mean shifts were 0.32 V off, where 0.25 was allowed and predicting no change gives 0.44. That supports a large change's direction, and not its size. The other quantities are unchecked. No measured shift was compared for Lu. No measured shift was compared for Nb.", "limits": "There is no silicon channel, gate metal or fixed charge, and the layer was put at the interface by hand. The potentials have no explicit long-range electrostatics. PET-MAD's energies favour large dipoles more than r²SCAN's do, so it probably exaggerates differences between layers. The slab's free faces can set its gap. The melt's height is fixed by an assumed volume for each oxide, which the added thickness mostly repeats.", "note": "This is one small glass. Its step scatters from glass to glass by 0.6 to 1.2 V, depending on the layer, so only the mean of many is a prediction. A state's shares are as the DFT code divides it among the atoms, and another division would give other shares.", "zero_of_the_shifts": "The blank only adds HfO₂ to HfO₂, which should shift nothing, yet its vacuum step lies 0.26 ± 0.05 V from that of the stack with no layer, for an unknown cause. So the zero of these shifts is unsure by about that much, and those from the blank were mostly more negative than the measured ones. This layer's mean shift is negative from the blank and positive from the stack with no layer, so the calculation doesn't show which way it moves a threshold.", "threshold_shift_of_all_cells_V": {"mean": -0.088, "standard_error": 0.078, "cells": 126, "mean_from_the_stack_with_no_layer": 0.186}, "r2SCAN": {"vacuum_step_hafnia_less_silica_eV": -0.895, "slab_gap_eV": 3.741, "highest_filled_state_shares": {"O": 0.94, "Si": 0.0, "Hf": 0.05, "Nb": 0.0, "Lu": 0.02}, "lowest_empty_state_shares": {"O": 0.34, "Si": 0.03, "Hf": 0.0, "Nb": 0.61, "Lu": 0.02}, "threshold_shift_V": -0.749, "largest_force_left_eV_per_angstrom": 0.294, "dopants": {"Lu": {"effective_coordination_number": 5.64, "oxygen_bond_angstrom": 2.218, "share_of_its_oxygens_on_Si": 0.35, "share_of_its_oxygens_on_Hf": 0.69}, "Nb": {"effective_coordination_number": 4.39, "oxygen_bond_angstrom": 1.873, "share_of_its_oxygens_on_Si": 0.67, "share_of_its_oxygens_on_Hf": 0.11}}, "Si_O_Si_bridges": 39, "oxygens_on_one_Si": 17, "O_O_bonds": 0}, "structure_from_the_learned_potentials": {"cell_angstrom": [10.5, 10.5, 29.0], "elements": "O O O O O O Si Si Si O O O Si O Si Si Si Si O O O O O Si O O O Si O O Si O O O Si O O O Si O O Si O O O O O Si Si O Si O O O O O Si O O Si O Si O Si Si Si O O Si O O O O Hf Hf O Hf Hf O O Hf O O O Hf O O O O O O O Hf O Hf O O O O O Hf Hf O O O Hf Hf Hf O Hf O Hf O O O Hf O Hf O O O O O Hf O O O O O Hf O O Hf O Hf O O O Hf O O Hf Hf O O O Nb O Lu O Lu Lu O O Nb O O O O Lu O Lu O O O Lu", "tags": "1100110000001101000110000111010110110110110000010000101110000101010101111222211212222121212221212122212221121111211212122121111222121111111122121111111111111111111111", "positions_angstrom": [[8.916, 4.424, 11.832], [4.107, 8.037, 10.065], [2.245, 6.961, 5.885], [9.739, 0.756, 5.099], [1.589, 0.83, 11.001], [6.68, 10.278, 10.37], [4.377, 3.445, 6.667], [8.325, 4.834, 6.447], [2.793, 5.748, 6.814], [3.972, 4.904, 6.034], [1.731, 2.239, 8.737], [9.006, 8.667, 5.426], [3.884, 9.269, 11.041], [1.65, 5.844, 13.493], [6.05, 4.673, 8.675], [6.408, 10.185, 11.981], [5.438, 9.182, 6.503], [8.047, 7.608, 6.224], [8.058, 1.578, 6.87], [2.416, 3.163, 11.206], [9.815, 0.053, 16.021], [2.16, 9.079, 7.636], [0.265, 2.458, 6.675], [9.608, 6.411, 8.458], [4.755, 3.789, 8.227], [6.875, 3.975, 9.904], [7.044, 4.117, 18.19], [1.034, 9.853, 11.335], [3.973, 8.956, 5.828], [7.958, 2.317, 11.646], [6.451, 1.424, 6.747], [5.971, 0.998, 12.777], [9.13, 2.77, 16.462], [10.213, 9.863, 7.306], [9.509, 2.758, 11.891], [10.358, 2.678, 10.52], [1.187, 9.284, 5.228], [5.628, 6.11, 9.241], [0.173, 2.927, 16.89], [9.506, 5.06, 7.56], [9.241, 6.159, 9.983], [2.315, 6.36, 14.869], [5.422, 9.258, 8.146], [1.712, 4.614, 7.285], [3.032, 2.526, 6.553], [6.487, 8.022, 6.097], [5.645, 2.652, 6.035], [4.112, 6.558, 9.543], [9.346, 2.083, 6.009], [3.34, 6.514, 8.126], [2.411, 8.58, 6.1], [6.914, 4.845, 7.294], [7.114, 6.959, 13.896], [8.411, 7.38, 7.832], [0.504, 9.332, 9.848], [7.509, 9.719, 18.504], [1.414, 2.24, 10.316], [0.404, 7.352, 8.229], [8.251, 6.157, 5.51], [1.647, 2.975, 7.308], [6.047, 0.08, 5.944], [9.868, 5.745, 11.394], [5.942, 1.275, 8.28], [7.25, 3.79, 11.465], [10.173, 9.781, 5.685], [5.559, 10.492, 9.198], [8.738, 3.546, 5.525], [4.168, 0.069, 10.068], [0.667, 8.96, 8.25], [0.361, 1.692, 18.0], [0.851, 5.236, 11.236], [5.036, 9.248, 12.2], [3.862, 6.894, 14.683], [2.033, 4.51, 22.369], [9.03, 4.504, 22.375], [0.281, 0.368, 22.077], [0.286, 7.093, 23.47], [7.356, 2.99, 19.797], [5.546, 9.464, 20.215], [7.284, 5.619, 22.09], [0.256, 8.715, 16.51], [7.284, 0.37, 22.084], [5.535, 5.949, 23.901], [0.265, 3.09, 21.886], [3.782, 1.84, 23.47], [9.059, 4.146, 20.294], [2.031, 0.7, 23.887], [7.02, 1.471, 17.605], [5.529, 3.138, 23.855], [3.9, 1.507, 18.141], [2.041, 8.393, 23.833], [3.8, 8.342, 21.882], [0.277, 1.841, 23.469], [2.44, 9.087, 11.7], [3.791, 7.095, 23.47], [1.965, 4.317, 20.127], [9.036, 8.39, 23.847], [8.953, 1.679, 19.601], [2.037, 5.953, 23.893], [2.024, 3.14, 23.836], [5.536, 9.755, 22.366], [0.427, 8.059, 19.727], [9.032, 0.695, 23.895], [3.785, 0.37, 22.075], [5.541, 8.391, 23.845], [8.935, 0.605, 17.801], [7.163, 8.018, 19.594], [5.535, 4.504, 22.378], [3.666, 4.159, 18.095], [3.793, 2.874, 19.723], [9.043, 7.655, 20.031], [4.734, 0.764, 14.334], [5.527, 0.695, 23.893], [2.038, 9.428, 20.187], [5.253, 2.302, 15.416], [7.28, 1.841, 23.477], [5.656, 1.713, 19.973], [9.032, 9.754, 22.368], [6.897, 6.92, 17.976], [9.039, 5.948, 23.899], [3.79, 3.091, 21.889], [0.688, 7.157, 17.867], [3.788, 5.617, 22.085], [5.581, 0.292, 18.577], [5.557, 4.858, 16.116], [1.902, 9.891, 16.504], [3.981, 9.417, 18.256], [9.023, 3.138, 23.853], [7.278, 3.088, 21.892], [2.034, 9.759, 22.362], [10.388, 9.594, 18.445], [0.282, 5.616, 22.084], [5.538, 5.538, 18.322], [0.492, 4.138, 17.968], [3.819, 8.051, 19.78], [9.323, 8.098, 15.177], [0.165, 9.896, 12.682], [2.116, 6.865, 19.939], [2.079, 5.566, 18.317], [5.462, 4.258, 20.173], [0.28, 8.341, 21.884], [7.288, 7.095, 23.477], [0.274, 2.972, 19.796], [7.29, 8.339, 21.887], [10.258, 2.37, 13.205], [5.018, 9.788, 15.542], [2.578, 4.786, 12.135], [1.609, 7.725, 15.348], [0.747, 0.894, 14.36], [5.423, 6.866, 19.997], [2.099, 0.302, 18.485], [3.389, 3.389, 15.803], [3.604, 5.689, 10.853], [3.664, 4.279, 13.62], [8.522, 8.002, 13.552], [7.681, 9.477, 12.693], [2.276, 5.289, 16.101], [2.009, 1.825, 20.012], [6.326, 4.402, 12.561], [6.993, 3.18, 16.34], [1.284, 2.682, 15.768], [3.604, 8.507, 16.289], [9.603, 6.93, 12.43], [2.856, 1.218, 14.225], [3.77, 6.82, 17.936], [5.472, 5.593, 14.156]]}, "structure_after_r2SCAN": {"cell_angstrom": [10.5, 10.5, 29.0], "elements": "O O O O O O Si Si Si O O O Si O Si Si Si Si O O O O O Si O O O Si O O Si O O O Si O O O Si O O Si O O O O O Si Si O Si O O O O O Si O O Si O Si O Si Si Si O O Si O O O O Hf Hf O Hf Hf O O Hf O O O Hf O O O O O O O Hf O Hf O O O O O Hf Hf O O O Hf Hf Hf O Hf O Hf O O O Hf O Hf O O O O O Hf O O O O O Hf O O Hf O Hf O O O Hf O O Hf Hf O O O Nb O Lu O Lu Lu O O Nb O O O O Lu O Lu O O O Lu", "tags": "1100110000001101000110000111010110110110110000010000101110000101010101111222211212222121212221212122212221121111211212122121111222121111111122121111111111111111111111", "positions_angstrom": [[8.883, 4.478, 11.769], [4.205, 8.058, 10.128], [2.245, 6.961, 5.885], [9.739, 0.756, 5.099], [1.47, 0.842, 11.023], [6.668, 10.275, 10.299], [4.377, 3.445, 6.667], [8.325, 4.834, 6.447], [2.793, 5.748, 6.814], [3.972, 4.904, 6.034], [1.731, 2.239, 8.737], [9.006, 8.667, 5.426], [3.875, 9.321, 11.046], [1.574, 6.107, 13.153], [6.05, 4.673, 8.675], [6.38, 10.355, 11.895], [5.438, 9.182, 6.503], [8.047, 7.608, 6.224], [8.058, 1.578, 6.87], [2.35, 3.174, 11.157], [9.552, 0.323, 15.561], [2.16, 9.079, 7.636], [0.265, 2.458, 6.675], [9.608, 6.411, 8.458], [4.755, 3.789, 8.227], [6.82, 3.992, 9.934], [6.901, 4.575, 17.685], [0.985, 9.831, 11.305], [3.973, 8.956, 5.828], [7.963, 2.348, 11.609], [6.451, 1.424, 6.747], [5.881, 1.245, 12.5], [9.077, 3.366, 15.75], [10.213, 9.863, 7.306], [9.504, 2.832, 11.748], [10.285, 2.702, 10.346], [1.187, 9.284, 5.228], [5.666, 6.146, 9.178], [0.068, 3.361, 16.325], [9.506, 5.06, 7.56], [9.111, 6.212, 9.947], [2.187, 6.726, 14.507], [5.422, 9.258, 8.146], [1.712, 4.614, 7.285], [3.032, 2.526, 6.553], [6.487, 8.022, 6.097], [5.645, 2.652, 6.035], [4.167, 6.616, 9.502], [9.346, 2.083, 6.009], [3.34, 6.514, 8.126], [2.411, 8.58, 6.1], [6.914, 4.845, 7.294], [7.016, 7.208, 13.351], [8.411, 7.38, 7.832], [0.472, 9.329, 9.823], [7.269, 10.165, 17.946], [1.349, 2.242, 10.293], [0.404, 7.352, 8.229], [8.251, 6.157, 5.51], [1.647, 2.975, 7.308], [6.047, 0.08, 5.944], [9.82, 5.801, 11.317], [5.942, 1.275, 8.28], [7.235, 3.81, 11.483], [10.173, 9.781, 5.685], [5.524, 10.501, 9.173], [8.738, 3.546, 5.525], [4.128, 0.094, 10.029], [0.667, 8.96, 8.25], [0.084, 2.128, 17.455], [0.764, 5.235, 11.005], [5.031, 9.397, 12.208], [3.712, 7.323, 14.295], [1.816, 4.978, 21.833], [8.814, 4.972, 21.839], [0.065, 0.836, 21.542], [0.07, 7.561, 22.934], [7.148, 3.398, 19.262], [5.327, 9.934, 19.618], [7.068, 6.087, 21.554], [0.013, 9.016, 16.108], [7.068, 0.838, 21.548], [5.319, 6.418, 23.366], [0.049, 3.558, 21.35], [3.566, 2.308, 22.934], [8.858, 4.584, 19.744], [1.815, 1.168, 23.351], [6.924, 1.964, 17.032], [5.313, 3.606, 23.319], [3.631, 2.068, 17.445], [1.825, 8.861, 23.298], [3.584, 8.81, 21.346], [0.061, 2.31, 22.933], [2.41, 9.095, 11.64], [3.575, 7.563, 22.934], [1.705, 4.793, 19.63], [8.82, 8.858, 23.311], [8.748, 2.087, 19.114], [1.821, 6.421, 23.357], [1.808, 3.608, 23.3], [5.32, 10.223, 21.83], [0.226, 8.504, 19.272], [8.816, 1.163, 23.359], [3.569, 0.838, 21.54], [5.325, 8.86, 23.309], [8.722, 0.98, 17.311], [6.929, 8.5, 19.093], [5.319, 4.972, 21.842], [3.535, 4.689, 17.723], [3.631, 3.288, 19.214], [8.814, 8.206, 19.539], [4.761, 1.099, 14.126], [5.311, 1.163, 23.357], [1.806, 9.898, 19.684], [5.148, 2.755, 15.017], [7.064, 2.309, 22.941], [5.42, 2.146, 19.28], [8.816, 10.222, 21.832], [6.71, 7.392, 17.48], [8.823, 6.416, 23.363], [3.574, 3.559, 21.353], [0.43, 7.516, 17.455], [3.572, 6.085, 21.549], [5.362, 0.693, 17.834], [5.38, 5.324, 15.72], [1.624, 10.293, 15.986], [3.65, 9.935, 17.779], [8.807, 3.606, 23.317], [7.062, 3.556, 21.356], [1.818, 10.227, 21.826], [10.208, 10.017, 17.977], [0.066, 6.084, 21.548], [5.385, 5.994, 17.854], [0.376, 4.548, 17.431], [3.612, 8.527, 19.27], [9.039, 8.18, 15.007], [0.048, 9.813, 12.608], [1.938, 7.333, 19.483], [1.877, 6.027, 17.878], [5.307, 4.687, 19.673], [0.064, 8.809, 21.348], [7.072, 7.563, 22.941], [0.047, 3.428, 19.262], [7.074, 8.807, 21.351], [10.358, 2.516, 13.004], [5.085, 10.369, 15.643], [2.48, 4.872, 11.96], [1.416, 8.067, 14.955], [0.797, 1.021, 14.158], [5.211, 7.318, 19.507], [1.846, 0.768, 17.965], [3.358, 3.766, 15.683], [3.634, 5.693, 10.742], [3.567, 4.511, 13.434], [8.508, 8.21, 13.285], [7.681, 9.807, 12.664], [2.151, 5.664, 15.729], [1.822, 2.297, 19.461], [6.358, 4.416, 12.625], [6.953, 3.699, 15.786], [1.296, 2.969, 15.358], [3.413, 8.998, 15.824], [9.641, 7.018, 12.323], [2.895, 1.058, 13.85], [3.56, 7.339, 17.426], [5.296, 5.963, 13.756]]}, "run_times": ["melt and quench of 2 cells with the learned potential PET-MAD, 64 runs (166 atoms): 3,004 to 6,030 s each on 4 vCPUs (AMD EPYC).", "r²SCAN relaxation, 127 runs (166 atoms): 113 to 1,209 s each on 16 vCPUs (AMD EPYC, Intel Xeon).", "HSE06 single point, 4 runs (166 atoms): 428 to 587 s each on 16 vCPUs (AMD EPYC)."]}